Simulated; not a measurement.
{"property": "core-level binding energies and their shifts (XPS)", "surface": "α-quartz SiO₂(10-10) with 7.6 vicinal silanols per nm²", "species": "What this step leaves on the surface.", "step": "First ligand exchange, on α-quartz SiO₂(10-10) with 7.6 vicinal silanols per nm²: InMe₃ binds at O–H and loses Me as CH₄", "equation": "O–H* + InMe₃ → O–InMe₂* + CH₄", "notation": "A star marks what is bound to the surface. Me is methyl.", "molecules": ["InMe₃, trimethylindium (TMIn)", "CH₄, methane"], "structure_from": "r²SCAN+rVV10 in our DFT code relaxed it, after a search with a learned potential. In that functional the step's energy is -2.16 eV, where a negative one is downhill. That doesn't show that the step occurs, and the product may have lower forms.", "series": ["Core levels after a step on several surfaces: InMe₃ binds at X–H and loses Me as CH₄, changing the surface", "Core levels after a step on α-quartz SiO₂(10-10) with 7.6 vicinal silanols per nm²: MMe₃ binds at O–H and loses Me as CH₄, changing the central atom M"], "slab": "The slab was cut from the bulk crystal, with six planes of Si. Its lowest layers are held at the bulk's places, and their cut bonds are capped with OH. Its top was annealed with the learned potential PET-MAD-S 1.6, and r²SCAN+rVV10 then chose among several forms. Here its cell has 30 Si, 70 O, 25 H, In and 2 C in all, on 1.31 nm², which makes 0.76 of the added species per nm².", "definition": "A binding energy is the energy that takes one electron out of that atom's core shell, with the other electrons relaxed and the nuclei held, as in the main line of an X-ray photoelectron spectrum (XPS). It counts from the clean face's vacuum level, with the substrate's own lines held where they are on the clean face, as spectra are aligned in practice. A measured spectrum counts from the sample's Fermi level, and so lies several eV lower, so it's the distances between the lines here, the substrate's included, that compare with one. A shift is this line less the other, so that a positive one is a higher binding energy. Its initial-state part is the change in the depth of the shell's Kohn–Sham level without a hole, and its final-state part is the rest, which is negative where the hole is better screened. Satellites, multiplets and vibrations are left out.", "method": "Plane-wave PAW DFT in VASP 6.6.1, in r²SCAN, HSE06 and PBEsol, all on that one structure, with a cutoff of 450 eV, real-space projectors, Gaussian smearing of 0.05 eV, the Γ point, and the Coulomb kernel cut off across the vacuum. The PAW files are Si_GW, O, H, In_d and C. Each energy is the difference of two self-consistent total energies, with and without the hole (ΔSCF). The hole is spherical and has no spin, and the rest of the core is frozen. The runs have no spin. The electron leaves the slab. Our own classical correction turns the thin slab, with a hole in every cell, into a thick solid with one hole. It treats the hole as a charge in a layered dielectric (after Komsa and Pasquarello, Phys. Rev. Lett. 110, 095505, 2013), whose permittivity is the slab's own answer to a field in r²SCAN. With a hole the bands' fillings are held, with few or no empty bands, so VASP's warnings of too few bands and of their order are expected. The energy is minimised until a step gains under 3 meV, or for at most 16 steps (twice, if those still gain over 30), in PBEsol from the ground state's orbitals, and then in each other functional from the last one's. That aims at the state which grows out of the ground state, though where the hole pulls an empty level down, electrons can drift into it. Charges are Bader's, from critic2, and count the hole's own. They're only a rough guide to a shift, since a hole makes its atom's basin swell, and the border between two atoms of one element moves easily. So a species' gain of Bader electrons overstates what the hole draws from the slab, most of all where its atom is bonded to the surface. A bond here is a distance within about 0.4 Å of the sum of two covalent radii.", "scale": "The calculation gives only differences, so each functional is made to match one measured line of each element, which no shift depends on: In 3d5/2 at 443.9 eV from the Fermi level in indium (as given by the X-Ray Data Booklet), with HSE06 made to match r²SCAN on InMe3 gas instead; C 1s at 290.84 eV in CH4 gas (as given by Wang and Chong, 2025); O 1s at 539.9 eV in H2O gas (as given by Ozaki et al., 2016); Si 2p3/2 at 107.1 eV in SiH4 gas (our estimate from the 107.3 eV that Ozaki et al., 2016 give for Si 2p, which we take for the doublet's centre). ", "known_errors": "Our lab check was on OH, water and small molecules on oxides, half of them on TiO₂. r²SCAN missed 14 measured shifts between two lines of one element in one sample by 0.30 eV on average, or 11% of their mean size (HSE06 by 0.31 eV and PBEsol by 0.29 eV), and by 1.1 at most, and had the right sign in 14 of the 14 of 0.2 eV or more. It missed 4 distances between lines of unlike elements by 0.34 eV on average, or 0.16% (HSE06 by 0.26 eV and PBEsol by 0.53 eV), and by 0.5 at most. That met our own marks. It had no case like this one, with such a species on this sort of substrate, so these values' errors may be larger. The scale of In is set in a metallic crystal, and carries over to other materials less well. On such scales r²SCAN's binding energies of gases were off from measurements by -0.1 to +0.1 eV for Sn, -1.2 to -0.3 eV for Ti, -1.1 to -0.3 eV for Cr, +0.3 to +0.4 eV for Fe and +0.2 to +0.9 eV for Co (at most 0.3%), and no other element was tested. A distance between such a line and another element's has that error too, and shifts between like compounds should be surer. On the molecules by which we chose the PAW files, r²SCAN's shifts differed on average from those of all-electron PySCF, whose whole core relaxes, by 0.04 eV for In (2%; 3 molecules; 0.08 eV in the final-state part alone), 0.05 eV for C (1%; 10 molecules; 0.03 eV in the final-state part alone), 0.03 eV for O (2%; 8 molecules; 0.05 eV in the final-state part alone) and 0.18 eV for Si (7%; 6 molecules; 0.11 eV in the final-state part alone). In tests on a few insulators and semiconductors, a line moved by 0.03 eV on average and 0.16 at most with the holes twice as far apart, at the same coverage (21 holes, in PBEsol); by 0.03 eV on average and 0.10 at most with a thicker slab (9 holes, in PBEsol); by 0.01 eV on average and 0.08 at most with a finer k-mesh (15 holes, in PBEsol); by 0.03 eV on average and 0.13 at most with a cutoff of 600 eV and exact projectors (9 holes, in r²SCAN). Between our thin slabs of one compound, the distance of the substrate's own lines from each other varies by up to about 0.4 eV (0.7 in SrTiO₃). No shift of a surface species from a free molecule was checked against measurements, and such a one also has the error of the face's vacuum level. The lines are for this coverage, and include the field of the species in the other cells. In three PBEsol tests outside metals, a quarter of the coverage moved a line by 0.14 to 0.37 eV, or 14 to 27% of the species' change to the vacuum level. A line also depends on its structure: bonds 0.02 Å shorter moved one molecule's Hf 4f by 0.22 eV.", "substrate": {"about": "Its own lines are of a hole on one atom near the clean slab's middle, which is only 5 Å under its outermost atoms, moved by their initial-state shifts to the mean of that element's atoms there.", "binding_energy_eV": {"Si 2p3/2": {"r²SCAN": 108.79, "HSE06": 108.83, "PBEsol": 108.53}, "O 1s": {"r²SCAN": 538.12, "HSE06": 538.09, "PBEsol": 538.08}}, "electronic_permittivity_in_the_slab's_middle_in_r²SCAN": 2.4, "change_of_the_vacuum_level_from_the_clean_face's_in_r²SCAN_eV": -0.39}, "lines": [{"line": "In 3d5/2", "atom": "In1", "which_is": "In in C2H6In, bonded to 2 C, and to 2 O of the surface", "atoms_like_it_with_itself": 1, "bond_lengths_ang": {"C": [2.14, 2.14], "surface O": [2.14, 2.37]}, "height_over_the_clean_face's_outermost_heavy_atom_ang": 1.4, "binding_energy_eV": {"r²SCAN": 450.61, "HSE06": 450.63, "PBEsol": 450.53}, "shifts": [{"from": "free InMe3's In bonded to 3 C", "eV": {"r²SCAN": 0.11, "HSE06": 0.14, "PBEsol": 0.03}, "initial-state_part_in_r²SCAN_eV": 0.76, "final-state_part_in_r²SCAN_eV": -0.65}], "in_r²SCAN": {"bader_charge_without_and_with_the_hole_e": [1.41, 1.83], "species'_gain_of_bader_electrons_with_the_hole": 0.18, "correction_for_the_hole's_images_already_included_eV": 2.66}}, {"line": "C 1s", "atom": "C2", "which_is": "C in C2H6In, bonded to 3 H and In", "atoms_like_it_with_itself": 2, "bond_lengths_ang": {"H": [1.09, 1.09, 1.09], "In": [2.14]}, "height_over_the_clean_face's_outermost_heavy_atom_ang": 2.1, "binding_energy_eV": {"r²SCAN": 289.37, "HSE06": 289.42, "PBEsol": 289.45}, "shifts": [{"from": "free InMe3's C bonded to 3 H and In", "eV": {"r²SCAN": 0.02, "HSE06": 0.03, "PBEsol": -0.02}, "initial-state_part_in_r²SCAN_eV": 0.69, "final-state_part_in_r²SCAN_eV": -0.67}], "in_r²SCAN": {"bader_charge_without_and_with_the_hole_e": [-0.32, -1.22], "species'_gain_of_bader_electrons_with_the_hole": 0.11, "correction_for_the_hole's_images_already_included_eV": 2.73}}, {"line": "O 1s", "atom": "O3", "which_is": "surface O bonded to H and Si, and to In of the species", "atoms_like_it_with_itself": 1, "bond_lengths_ang": {"H": [0.99], "Si": [1.64], "species In": [2.37]}, "hydrogen_bonds": ["donated to O, 1.65 Å from the H"], "height_over_the_clean_face's_outermost_heavy_atom_ang": 0.0, "binding_energy_eV": {"r²SCAN": 538.73, "HSE06": 538.73, "PBEsol": 538.64}, "shifts": [{"from": "the substrate's own line", "eV": {"r²SCAN": 0.61, "HSE06": 0.64, "PBEsol": 0.56}, "initial-state_part_in_r²SCAN_eV": 0.55, "final-state_part_in_r²SCAN_eV": 0.06}], "in_r²SCAN": {"bader_charge_without_and_with_the_hole_e": [-1.51, -0.89], "correction_for_the_hole's_images_already_included_eV": 2.48}}, {"line": "O 1s", "atom": "O4", "which_is": "surface O bonded to Si, and to In of the species", "atoms_like_it_with_itself": 1, "bond_lengths_ang": {"Si": [1.59], "species In": [2.14]}, "hydrogen_bonds": ["accepted from O, 1.59 Å from the H"], "height_over_the_clean_face's_outermost_heavy_atom_ang": -0.3, "binding_energy_eV": {"r²SCAN": 536.46, "HSE06": 536.42, "PBEsol": 536.52}, "shifts": [{"from": "the substrate's own line", "eV": {"r²SCAN": -1.66, "HSE06": -1.67, "PBEsol": -1.56}, "initial-state_part_in_r²SCAN_eV": -1.11, "final-state_part_in_r²SCAN_eV": -0.55}], "in_r²SCAN": {"bader_charge_without_and_with_the_hole_e": [-1.51, -0.86], "correction_for_the_hole's_images_already_included_eV": 2.48}}], "agreement_of_the_functionals": {"shifts_whose_sign_they_agree_on": 2, "shifts_whose_sign_they_disagree_on": 0, "other_shifts_within_0.1_eV_of_zero_in_one_or_more": 2, "their_mean_span": "0.09 eV, or 15% of the shifts' mean size"}, "clean_face's_top_atoms'_binding_energies_in_r²SCAN_eV": ["O bonded to H and Si, 0.0 Å deep: 538.27", "O bonded to H and Si, 0.3 Å deep: 538.90", "O bonded to 2 Si, 1.1 Å deep: 538.25", "O bonded to 2 Si, 1.6 Å deep: 538.41", "O bonded to 2 Si, 2.6 Å deep: 538.11"], "structure": {"about": "In Å, with z along the outward normal. The atoms with lines are numbered, and the rest of the species and the slab's nearest atoms follow.", "cell_ang": [[11.121, 0.0, 0.0], [0.937, 11.766, 0.0], [0.0, 0.0, 23.0]], "atoms": ["In1 0.00 0.00 0.00", "C2 -0.08 -2.00 0.76", "O3 -1.93 -0.09 -1.38", "O4 1.38 -0.08 -1.63", "H 0.10 -2.01 1.84", "H 0.67 -2.61 0.26", "H -1.07 -2.40 0.57", "C -0.14 2.05 0.61", "H 0.81 2.55 0.43", "H -0.92 2.56 0.05", "H -0.38 2.11 1.67", "H -2.35 0.81 -1.45", "Si 1.92 0.88 -2.79", "H 2.13 -1.47 -1.47", "Si -1.94 -1.01 -2.74", "O 2.57 -2.37 -1.41", "O -0.92 -2.21 -2.42", "O -1.41 -0.11 -3.97", "O -2.93 2.34 -1.67", "O 1.17 0.59 -4.20", "O 3.53 0.72 -3.02", "O 1.74 2.46 -2.42", "O -3.38 -1.67 -3.04", "O 0.89 4.62 -1.37", "O -0.75 3.05 -2.93", "H -3.87 2.42 -1.43", "O -1.25 -4.72 -1.60", "H -2.19 -4.68 -1.37", "Si -2.33 3.30 -2.86", "Si 0.73 3.68 -2.68", "O -5.11 0.16 -2.48", "O 0.90 -3.98 -2.91", "H 0.44 5.49 -1.36", "Si 2.37 -3.32 -2.69", "Si -0.69 -3.76 -2.80"]}, "run_times": ["the ground state of a slab in VASP, in PBEsol and then r²SCAN and then HSE06, with its answer to a field (128 atoms): 1,375 s on 16 vCPUs (Intel Xeon).", "a core hole of a slab in VASP, in PBEsol and then r²SCAN and then HSE06, 4 runs (128 atoms): 753 to 985 s each on 16 vCPUs (AMD EPYC, Intel Xeon)."]}